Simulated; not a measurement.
{"formula": "Ru2HfSi", "space_group": "Fm-3m", "property": "Mössbauer parameters", "of": {"nucleus": "99Ru"}, "method": {"name": "r²SCAN", "program": "dft", "known_error": "In our tests its isomer shifts missed 11 measured ones by 0.06 mm/s on average, of a range of 1.9."}, "notes": ["The parameters are for atoms at rest. Velocities are for the γ ray of 89.4 keV.", "The isomer shift is against Ru metal, from the density at the nucleus by a straight line that is fitted to the measured shifts of 11 sites. Four of those are complex ions, which we calculated in salts of our own choice.", "The values leave out spin–orbit coupling.", "The remaining notes are on the crystal's structure and ground state.", "In an intermetallic compound, boride, carbide or silicide of a transition metal, the gap in r²SCAN can be too wide as well as too narrow."], "structure": {"cell": {"a": 6.146}, "sites": [["Ru", "8c", 0.25, 0.25, 0.25], ["Hf", "4a", 0, 0, 0], ["Si", "4b", 0.5, 0.5, 0.5]], "relaxed_in": "r²SCAN", "starting_structure": "a calculated one from the Open Quantum Materials Database"}, "values": {"sites": {"Ru": {"isomer_shift_mm_per_s": -0.47, "quadrupole_coupling_mm_per_s": 0}}}, "ground_state": {"method": "r²SCAN", "program": "dft", "energy_above_hull_meV_per_atom": 0, "magnetic_order": "none"}, "notes_on_the_results": {"notes": ["By Löwdin's projections, Ru's d orbitals hold 7.50 electrons. These counts move charge from anions to cations, so they compare only between sites with like neighbours, and to about 0.03 electron."]}, "run_times": {"this_property": ["r²SCAN single point with electric field gradients (4 atoms, 9×9×9 k-mesh): 5 s on 4 vCPUs (AMD EPYC).", "r²SCAN single point (4 atoms, 9×9×9 k-mesh): 3 s on 4 vCPUs (AMD EPYC).", "Together these used 32 vCPU-seconds."]}}